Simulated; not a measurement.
{"formula": "CaNiCu2", "space_group": "R-3m", "property": "relaxed structure and formation energy", "method": {"name": "r²SCAN", "program": "dft", "known_error": "On alloys and other crystals with few anions or none in our tests, it missed measured formation enthalpies by 0.05 eV per atom and volumes by 1.5% on average. Its competing phases and elements may have used any of our builds. Put on one zero, their energies agreed within 0.13 meV per atom in nine of ten, but about one magnetic run in fifty ended in another state."}, "notes": ["A learned potential took the relaxation's first steps, and DFT finished it. No distortion of lower symmetry was looked for, except any that an order of spins or orbitals brings, so the crystal may be unstable against one.", "The hull is built from a list of measured and predicted phases of these elements, in the same method. Most of those were relaxed by a learned potential and then loosely by DFT, which in a few left the potential's cell as it was.", "In our tests the cohesive energies of 22 transition metals missed by 0.4 eV per atom on average, and a compound carries its elements' errors in proportion.", "The states at the Fermi level are averaged over about 0.1 eV.", "A label such as Ca1 counts that element's sites, in the structure's order.", "The formation energy is relative to fcc Ca, ferromagnetic fcc Ni and fcc Cu.", "Our list of phases has no other structure of this formula, so none was compared."], "values": {"formation_energy_eV_per_atom": -0.099, "energy_above_hull_meV_per_atom": 18, "cohesive_energy_eV_per_atom": 3.73, "band_gap_eV": 0.0, "states_at_fermi_level_per_eV_per_atom": 0.43, "unenhanced_sommerfeld_coefficient_mJ_per_K2_per_mol_of_atoms": 1.02, "density_g_per_cm3": 6.19, "volume_Å3_per_atom": 15.14, "magnetic_order": "none", "dimensions_of_bonding": 3, "is_polar": false, "nearest_neighbours_Å": {"Ni–Cu": 2.43, "Ca–Ni": 2.92, "Ca–Cu": 2.94}, "neighbours": {"Ca1": "6 Ni at 2.92 Å, 12 Cu at 3.21 Å and 2 Ca at 3.47 Å", "Ca2": "9 Cu (6 at 2.94 and 3 at 3.12 Å), 3 Ni at 2.99 Å and 4 Ca (3 at 3.18 and 1 at 3.47 Å)", "Ni1": "6 Cu at 2.57 Å and 6 Ca at 2.99 Å [icosahedron]", "Ni2": "6 Cu (3 at 2.43 and 3 at 2.47 Å), 3 Ca at 2.92 Å and 3 Ni at 2.92 Å", "Cu": "3 Ni (1 at 2.43, 1 at 2.47 and 1 at 2.57 Å), 4 Cu (2 at 2.52 and 2 at 2.54 Å) and 5 Ca (2 at 2.94, 1 at 3.12 and 2 at 3.21 Å) [icosahedron]"}, "lowest_mixture_of_other_formulas": [{"formula": "CaCu5", "space_group": "P6/mmm", "share_of_atoms": 0.562, "formation_energy_eV_per_atom": -0.115, "structure_is_from": "the Materials Project"}, {"formula": "CaNi2", "space_group": "Fd-3m", "share_of_atoms": 0.375, "formation_energy_eV_per_atom": -0.121, "structure_is_from": "the Materials Project"}, {"formula": "CaCu", "space_group": "P2_1/m", "share_of_atoms": 0.062, "formation_energy_eV_per_atom": -0.108, "structure_is_from": "the Materials Project"}], "energy_above_that_mixture_meV_per_atom": 18}, "structure": {"cell": {"a": 5.061, "c": 24.57}, "sites": [["Ca", "3a", 0, 0, 0], ["Ca", "6c", 0, 0, 0.1411], ["Ni", "3b", 0, 0, 0.5], ["Ni", "6c", 0, 0, 0.3322], ["Cu", "18h", 0.1657, 0.8343, 0.4135]], "relaxed_in": "r²SCAN", "before_relaxation": {"source": "a calculated one from the Open Quantum Materials Database", "space_group": "R-3m", "cell": {"a": 5.08, "c": 24.757}, "sites": [["Ca", "3a", 0, 0, 0], ["Ca", "6c", 0, 0, 0.1412], ["Ni", "3b", 0, 0, 0.5], ["Ni", "6c", 0, 0, 0.3324], ["Cu", "18h", 0.1663, 0.8337, 0.4141]]}}, "notes_on_the_results": {"notes": ["The relaxed crystal is itself among the listed phases, one from OQMD.", "No lower state came from starting with parallel or opposed spins."]}, "run_times": {"relaxation_and_ground_state": ["The learned potential PET-OMat, first guess at the structure, which DFT may not use (12 atoms): 7 s on 4 vCPUs (AMD EPYC).", "r²SCAN single point, 9 runs (12 atoms): from 9 s (196 k-points, light settings) to 42 s (196 k-points, spin-polarised, light settings) on 4 vCPUs (AMD EPYC), summing to 3.3 min.", "r²SCAN single point, 3 runs (24 atoms, spin-polarised, light settings): from 14 s (98 k-points) to 42 s (128 k-points) on 16 vCPUs (AMD EPYC), summing to 90 s.", "r²SCAN relaxation (12 atoms, 242 k-points, 5 steps): 14 s on 16 vCPUs (AMD EPYC).", "r²SCAN single point with band energies (12 atoms, 256 k-points, bands at 150 k-points): 17 s on 16 vCPUs (AMD EPYC).", "Together these used 46 vCPU-minutes."]}}